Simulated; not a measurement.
{"formula": "BaSeO3", "space_group": "Pnma", "property": "relaxed structure and formation energy", "method": {"name": "r²SCAN", "program": "dft", "known_error": "On oxides and halides in our tests, it missed measured formation enthalpies by 0.07 eV per atom and volumes by 1% on average. Its competing phases and elements may have used any of our builds. Put on one zero, their energies agreed within 0.13 meV per atom in nine of ten, but about one magnetic run in fifty ended in another state."}, "notes": ["A learned potential took the relaxation's first steps, and DFT finished it. No distortion of lower symmetry was looked for, except any that an order of spins or orbitals brings, so the crystal may be unstable against one.", "The hull is built from a list of measured and predicted phases of these elements, in the same method. Most of those were relaxed by a learned potential and then loosely by DFT, which in a few left the potential's cell as it was.", "A label such as O1 counts that element's sites, in the structure's order.", "The formation energy is relative to bcc Ba, trigonal Se and O₂ molecules.", "The gap in r²SCAN is typically 20 to 30% too narrow, by our tests."], "values": {"formation_energy_eV_per_atom": -2.066, "energy_above_hull_meV_per_atom": 0, "cohesive_energy_eV_per_atom": 4.68, "band_gap_eV": 4.53, "gap_is_direct": false, "least_direct_gap_eV": 4.6, "density_g_per_cm3": 5.02, "volume_Å3_per_atom": 17.5, "magnetic_order": "none", "dimensions_of_bonding": 3, "is_polar": false, "nearest_neighbours_Å": {"Se–O": 1.7, "Ba–O": 2.79}, "neighbours": {"Ba": "9 O at 2.79 to 3.09 Å", "Se": "3 O at 1.70 Å [SeO₃ trigonal pyramid]", "O1": "1 Se at 1.70 Å and 3 Ba (1 at 2.82 and 2 at 3.09 Å)", "O2": "1 Se at 1.70 Å and 3 Ba (1 at 2.79, 1 at 2.82 and 1 at 2.85 Å)"}, "lowest_mixture_of_other_formulas": [{"formula": "BaSeO4", "space_group": "Pnma", "share_of_atoms": 0.9, "formation_energy_eV_per_atom": -1.875, "structure_is_from": "the Materials Project"}, {"formula": "BaSe", "space_group": "Fm-3m", "share_of_atoms": 0.1, "formation_energy_eV_per_atom": -2.389, "structure_is_from": "the Materials Project"}], "energy_above_that_mixture_meV_per_atom": -140}, "measured": ["Measured on BaSeO3 (P21/m): formation enthalpy -1040.6 kJ/mol (single crystal, 298 K).", "Measured on BaSeO3 (P21/m): formation enthalpy -1041 kJ/mol."], "structure": {"cell": {"a": 13.129, "b": 5.657, "c": 4.711}, "sites": [["Ba", "4c", 0.1461, 0.25, 0.0324], ["Se", "4c", 0.419, 0.25, 0.9977], ["O", "4c", 0.4408, 0.25, 0.6417], ["O", "8d", 0.1616, 0.5169, 0.5361]], "relaxed_in": "r²SCAN", "before_relaxation": {"source": "a calculated one from the Alexandria database", "space_group": "Pnma", "cell": {"a": 13.439, "b": 5.768, "c": 4.755}, "sites": [["Ba", "4c", 0.1473, 0.25, 0.022], ["Se", "4c", 0.4181, 0.25, 0.9916], ["O", "4c", 0.4438, 0.25, 0.6358], ["O", "8d", 0.1625, 0.5174, 0.5246]]}}, "notes_on_the_results": {"notes": ["Through its 9 O, Ba shares edges with 8 Ba and 3 Se, and corners with 2 Ba and 3 Se. Through its 3 O, Se shares edges with 3 Ba, and corners with 3 Ba.", "Another structure of this formula, one from the Materials Project in space group P2_1/m, is level with the crystal, and has nearly the same volume.", "The relaxed crystal is itself among the listed phases, one built by analogy with a form of SrSeO₃.", "No moments survive from a start with parallel spins.", "The band gap is indirect, from the zone-boundary point k = (0, 0.5, 0.5) to a point near k = (0, 0.2, 0.46). The least direct gap lies at a point near k = (0.01, 0.31, 0.49). Here k is in the reciprocal axes of the conventional cell."]}, "run_times": {"relaxation_and_ground_state": ["The learned potential PET-MAD, first guess at the structure, which DFT may not use (20 atoms): 16 s on 4 vCPUs (AMD EPYC).", "r²SCAN single point, 2 runs (20 atoms): 18 s (24 k-points, spin-polarised) and 24 s (120 k-points) on 4 vCPUs (AMD EPYC).", "r²SCAN relaxation (20 atoms, 24 k-points, 5 steps): 22 s on 4 vCPUs (AMD EPYC).", "r²SCAN single point with band energies, 2 runs (20 atoms, 24 k-points): 14 s (bands at 74 k-points) and 14 s (bands at 47 k-points) on 16 vCPUs (AMD EPYC).", "r²SCAN single point with band energies (20 atoms, 24 k-points, bands at 27 k-points): 18 s on 4 vCPUs (AMD EPYC).", "Together these used 14 vCPU-minutes."]}}